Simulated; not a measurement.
{"formula": "V3MoRu2", "space_group": "P4/mmm", "property": "relaxed structure and formation energy", "method": {"name": "r²SCAN", "program": "dft", "known_error": "On magnetic metals in our tests, it missed measured formation enthalpies by 0.08 eV per atom and volumes by 2% on average. Its competing phases and elements may have used any of our builds. Put on one zero, their energies agreed within 0.13 meV per atom in nine of ten, but about one magnetic run in fifty ended in another state."}, "notes": ["A learned potential took the relaxation's first steps, and DFT finished it. No distortion of lower symmetry was looked for, except any that an order of spins or orbitals brings, so the crystal may be unstable against one.", "The hull is built from a list of measured and predicted phases of these elements, in the same method. Most of those were relaxed by a learned potential and then loosely by DFT, which in a few left the potential's cell as it was.", "In our tests the cohesive energies of 22 transition metals missed by 0.4 eV per atom on average, and a compound carries its elements' errors in proportion.", "The states at the Fermi level are averaged over about 0.1 eV.", "A label such as V1 counts that element's sites, in the structure's order.", "The formation energy is relative to bcc V, bcc Mo and hcp Ru.", "r²SCAN can give a metal moments that are too large, or that the real one lacks, and can choose the wrong order."], "structure": {"cell": {"a": 3.008, "c": 9.067}, "sites": [["V", "1a", 0, 0, 0], ["V", "2g", 0, 0, 0.3351], ["Mo", "1d", 0.5, 0.5, 0.5], ["Ru", "2h", 0.5, 0.5, 0.1653]], "relaxed_in": "r²SCAN", "before_relaxation": {"source": "a calculated one from the Alexandria database", "space_group": "P4/mmm", "cell": {"a": 3.028, "c": 9.12}, "sites": [["V", "1a", 0, 0, 0], ["V", "2g", 0, 0, 0.3364], ["Mo", "1d", 0.5, 0.5, 0.5], ["Ru", "2h", 0.5, 0.5, 0.1641]]}}, "values": {"formation_energy_eV_per_atom": -0.292, "energy_above_hull_meV_per_atom": 23, "cohesive_energy_eV_per_atom": 5.67, "band_gap_eV": 0.0, "states_at_fermi_level_per_eV_per_atom": 0.73, "unenhanced_sommerfeld_coefficient_mJ_per_K2_per_mol_of_atoms": 1.71, "density_g_per_cm3": 9.13, "volume_Å3_per_atom": 13.67, "magnetic_order": "ferromagnetic", "kind_of_order_is_decided_in_this_method": true, "net_moment_μB_per_formula_unit": 0.68, "dimensions_of_bonding": 3, "is_polar": false, "nearest_neighbours_Å": {"V–Mo": 2.6, "V–Ru": 2.6}, "neighbours": {"V1": "8 Ru at 2.60 Å and 6 V (4 at 3.01 and 2 at 3.04 Å)", "V2": "4 Mo at 2.60 Å, 4 Ru at 2.63 Å and 6 V (1 at 2.99, 4 at 3.01 and 1 at 3.04 Å)", "Mo": "8 V at 2.60 Å, 4 Mo at 3.01 Å and 2 Ru at 3.03 Å", "Ru": "8 V (4 at 2.60 and 4 at 2.63 Å), 5 Ru (1 at 3.00 and 4 at 3.01 Å) and 1 Mo at 3.03 Å"}, "lowest_mixture_of_other_formulas": [{"formula": "V2MoRu", "space_group": "Fm-3m", "share_of_atoms": 0.667, "formation_energy_eV_per_atom": -0.309, "structure_is_from": "the Materials Project"}, {"formula": "V5Ru3", "space_group": "Cmmm", "share_of_atoms": 0.167, "formation_energy_eV_per_atom": -0.367, "structure_is_from": "Alexandria"}, {"formula": "V3Ru5", "space_group": "Pbam", "share_of_atoms": 0.167, "formation_energy_eV_per_atom": -0.29, "structure_is_by_analogy": true}], "energy_above_that_mixture_meV_per_atom": 23}, "notes_on_the_results": {"notes": ["Another structure of this formula, one from Alexandria in space group Cmmm, lies 17 meV per atom below the crystal. That structure has a formation energy of −0.309 eV per atom and 13.6 Å³ per atom, and is listed with 12 atoms in its primitive cell. On its own mesh of k-points, that structure's gap is zero in r²SCAN."]}, "run_times": {"relaxation_and_ground_state": ["The learned potential PET-OMat, first guess at the structure, which DFT may not use (6 atoms): 12 s on 4 vCPUs (Intel Xeon).", "r²SCAN single point, 13 runs: from 5 s (6 atoms, 384 k-points, light settings) to 31 s (12 atoms, 192 k-points, spin-polarised, light settings) on 4 vCPUs (Intel Xeon), summing to 2.7 min.", "r²SCAN single point, 4 runs (spin-polarised): from 14 s (12 atoms, 512 k-points) to 95 s (24 atoms, 256 k-points) on 16 vCPUs (AMD EPYC), summing to 2.6 min.", "r²SCAN relaxation, 2 runs (6 atoms, 432 k-points, 5 steps): 9 s and 18 s (spin-polarised) on 4 vCPUs (Intel Xeon).", "r²SCAN relaxation, 4 runs (spin-polarised): from 53 s (24 atoms, 108 k-points, 5 steps) to 2.1 min (12 atoms, 264 k-points, 19 steps) on 16 vCPUs (AMD EPYC), summing to 5.9 min.", "r²SCAN single point, 4 runs (12 atoms, spin-polarised, light settings): from 34 s (200 k-points) to 42 s (192 k-points) on 4 vCPUs (Intel Xeon), summing to 2.6 min.", "r²SCAN single point with band energies (6 atoms, 1,024 k-points, bands at 247 k-points, spin-polarised): 13 s on 16 vCPUs (AMD EPYC).", "Together these used 2.7 vCPU-hours."]}}